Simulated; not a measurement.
{"formula": "BaMg2Bi2", "space_group": "I4/mmm", "property": "band gap under pressure", "method": {"name": "r²SCAN+rVV10, from cells of slightly less and more volume with the shape and atoms relaxed, at 0 K", "program": "dft", "known_error": "In our tests of r²SCAN on nine mostly stiff crystals without moments, the gap's dE/d ln V was on average 1.0 eV from the measured one and its dE/dP 7 meV per GPa, though a soft crystal's error per GPa can be many times that."}, "notes": ["The remaining notes are on the crystal's structure and ground state.", "The ground state's two gaps alone don't show whether spin–orbit coupling has inverted the bands.", "Without spin–orbit coupling, the gap in r²SCAN+rVV10 of a compound of Pb, Bi or Po can be far wider than the real one, as it is in PbTe and Bi₂Te₃.", "With spin–orbit coupling a gap in r²SCAN+rVV10 is usually too narrow, unless the bands are inverted, so it needn't be nearer the real one than the gap without."], "caution": "Some of these results are doubtful; see the notes after them.", "values": {"gap_slope_with_pressure_meV_per_GPa": -66.0, "gap_slope_with_log_volume_eV": 2.36, "least_direct_gap_slope_with_log_volume_eV": 2.69, "hydrostatic_bulk_modulus_GPa": 35.7}, "structure": {"cell": {"a": 4.625, "c": 14.981}, "sites": [["Ba", "2a", 0, 0, 0], ["Mg", "4d", 0, 0.5, 0.25], ["Bi", "4e", 0, 0, 0.372]], "relaxed_in": "r²SCAN+rVV10", "starting_structure": "a calculated one from the Alexandria database"}, "ground_state": {"method": "r²SCAN+rVV10", "program": "dft", "energy_above_hull_meV_per_atom": 21, "band_gap_eV": 0.46, "band_gap_with_spin_orbit_eV": 0.07, "magnetic_order": "none"}, "notes_on_the_results": {"notes": ["With 2% less and more volume (steps of 0.02 in ln V), and the shape and atoms relaxed, the pressure changes by +0.75 and −0.68 GPa, which is a bulk modulus of 35.7 GPa. Each 1% of volume changes a by 0.32% and c by 0.35%.", "The r²SCAN+rVV10 gap changes by −50 meV when squeezed and by +44 meV when stretched, so dE/d ln V is 2.36 eV and dE/dP is −66.0 meV per GPa.", "The least direct gap changes by −55 meV when squeezed and by +53 meV when stretched, so its dE/d ln V is 2.69 eV and its dE/dP is −75.2 meV per GPa.", "Spin–orbit coupling more than halves the gap in r²SCAN+rVV10, so these values, which leave it out, may be far off.", "The remaining notes are on the crystal's structure and ground state.", "The crystal lies 21 meV per atom above another structure of this formula, a measured one (COD 7221204) in space group P-3m1."]}, "run_times": {"this_property": ["r²SCAN+rVV10 relaxation in a fixed cell, 5 runs (5 atoms, 243 k-points, 2 steps): 11 to 14 s each on 4 vCPUs (AMD EPYC), summing to 62 s.", "r²SCAN+rVV10 single point with band energies, 3 runs (5 atoms, 147 k-points, bands at 40 k-points): 8 to 13 s each on 4 vCPUs (AMD EPYC), summing to 30 s.", "Together these used 6.1 vCPU-minutes."]}}